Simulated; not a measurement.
{"material": "Hf0.5Zr0.5O2 with Cd on 6.25% of the cation sites and compensating vacancies on 3.12% of the O sites, stress-free", "wanted": "its permittivity, stiffness and piezoelectric constants", "series": ["Hf0.5Zr0.5O2 with 2 X on cation sites and 2 anion vacancies, in a cell of 32 formula units, stress-free: the element X changes", "Hf0.5Zr0.5O2 with n Cd on cation sites and n anion vacancies, in a cell of 32 formula units, stress-free: the number n changes", "Fluorite oxides with 2 Cd on cation sites and 2 anion vacancies, in a cell of 32 formula units, stress-free: the host changes"], "method": "Plane-wave PAW DFT in our DFT code, at 0 K, in a neutral periodic cell of 32 formula units, Hf15Zr15Cd2O62, with a smooth cutoff centred at 570 eV (510 in HSE06). Structures were searched with the learned potential PET-MAD, and relaxed on the forces of r²SCAN+rVV10. The cations are in one fixed quasi-random arrangement. Vacancies and guest anions are on the lowest sites that a search of each stress-free phase found. The search for the tetragonal phase leans against forms in which Hf and Zr lose their eighth bond, so such a form can lie lower. The cell's edges are relaxed and its angles held, but for the monoclinic one. Values in r²SCAN, PBEsol, LDA and HSE06 are each relaxed again in that functional, on its own lattice. Gaps are between the last filled and the first empty level on four k-points that include Γ, after a search for lower electronic states. Optical permittivities and Born charges are by perturbation theory, on k-points that our DFT code refines. The ions' harmonic response, the stiffness and the Berry phases are by finite differences on the k-point (¼, ¼, ¼), and in HSE06 on those four points.", "definitions": "Permittivities are relative and at fixed strain, stiffnesses are at fixed field, and piezoelectric constants are the proper ones. All are those of one domain, with no part from moving walls, hopping defects or a change of phase. Axes 1, 2 and 3 are x, y and z, which lie along or near each cell's a, b and c. In the polar phase a is the long axis, and c points along the polarisation as counted from the fluorite structure. The tetragonal phase has a cell like the fluorite's, and its fourfold axis is that of its largest shift, which is usually a. d33f is along c, with the plane across it clamped. A mean is a third of the trace. The effective polar frequency is that at which one vibration with all the Born charges' strength would give the ions' part of the permittivity. The shifts are means along axis 3, for a field or a strain along it, and linearity is tested only there. Coordinations are Hoppe's effective ones.", "known_errors": ["Mean errors of r²SCAN+rVV10 against measurements at room temperature, with marks that were set beforehand: monoclinic and polar fluorites' static permittivity, 17% on 4 values (mark 25%); bulk yttria-stabilised zirconia's static permittivity, 21% on 4 values (mark 20%) and 44% on 1 change with doping, which misses; doped tetragonal and cubic films' static permittivity, 41% on 6 values (mark 25%), which misses; yttria-stabilised zirconia's optical permittivity, 9% on 1 value (mark 10%).", "For HfO2 and its alloys alone, the sizes were off by these amounts: static permittivity −31 to +145% (8 values).", "For ZrO2 and its alloys alone, the sizes were off by these amounts: static permittivity −11 to +27% (6 values); optical permittivity +9% (1 value).", "Laboratories differ by up to about half on these permittivities. Stiffnesses, piezoelectric constants, strained films and uncompensated vacancies weren't checked against measurements.", "Against denser k-meshes, in one or two doped cells, the semilocal permittivities, stiffnesses and e33 moved by 0.2% at most, and the shears' e by under 2%, but the one k-point splits tetragonal HfO2's two equal principal values by up to 6%.", "In 16 polar cells VASP, along our DFT code's patterns of shifts, differed on average by 2.9% in the ions' part of ε33, 3.7% in e33 and 0.6% in C33.", "In 3 doped hafnias, the standard deviation between two or three quasi-random arrangements was 0 to 2% in the monoclinic phase's mean static permittivity, 1 to 5% in the polar one's, 18 to 39% in the tetragonal one's and 7 to 43% in e33.", "In 5 doped zirconias, the standard deviation between two or three quasi-random arrangements was 0 to 1% in the monoclinic phase's mean static permittivity, 1 to 10% in the polar one's, 2 to 7% in the tetragonal one's and 3 to 32% in e33."], "doubts": ["Some of these results are doubtful; see the notes after them."], "phases": {"polar orthorhombic (Pca2₁)": {"mean_static_permittivity": {"r²SCAN+rVV10": 22.5, "r²SCAN": 23.1, "PBEsol": 23.8, "LDA": 22.6, "HSE06": 22.3}, "static_permittivity_11_22_33": {"r²SCAN+rVV10": [20.0, 23.2, 24.2], "r²SCAN": [20.5, 24.0, 24.8], "PBEsol": [21.3, 24.9, 25.1], "LDA": [20.2, 23.5, 24.0], "HSE06": [19.8, 23.1, 24.0]}, "mean_optical_permittivity": {"r²SCAN+rVV10": 4.84, "r²SCAN": 4.81, "PBEsol": 5.28, "LDA": 5.28, "HSE06": 4.49}, "e33_C_per_m2": {"r²SCAN+rVV10": -1.17, "r²SCAN": -0.99, "PBEsol": -1.09, "LDA": -1.29, "HSE06": -0.95}, "e31_C_per_m2": {"r²SCAN+rVV10": -1.05, "r²SCAN": -1.29, "PBEsol": -1.05, "LDA": -0.7, "HSE06": -1.38}, "e32_C_per_m2": {"r²SCAN+rVV10": -1.51, "r²SCAN": -1.48, "PBEsol": -1.42, "LDA": -1.42, "HSE06": -1.42}, "e15_C_per_m2": {"r²SCAN+rVV10": -0.1, "r²SCAN": -0.16, "PBEsol": -0.1, "LDA": -0.01, "HSE06": -0.19}, "e24_C_per_m2": {"r²SCAN+rVV10": 0.58, "r²SCAN": 0.57, "PBEsol": 0.6, "LDA": 0.64, "HSE06": 0.49}, "d33_pm_per_V": {"r²SCAN+rVV10": -1.7, "r²SCAN": -1.0, "PBEsol": -1.6, "LDA": -2.5, "HSE06": -0.8}, "d31_pm_per_V": {"r²SCAN+rVV10": -1.1, "r²SCAN": -2.3, "PBEsol": -1.3, "LDA": 0.4, "HSE06": -2.8}, "d32_pm_per_V": {"r²SCAN+rVV10": -3.1, "r²SCAN": -2.8, "PBEsol": -3.0, "LDA": -3.1, "HSE06": -2.5}, "d15_pm_per_V": {"r²SCAN+rVV10": -1.2, "r²SCAN": -2.1, "PBEsol": -1.4, "LDA": -0.1, "HSE06": -2.6}, "d24_pm_per_V": {"r²SCAN+rVV10": 7.2, "r²SCAN": 7.2, "PBEsol": 8.1, "LDA": 8.2, "HSE06": 6.0}, "d33f_pm_per_V": {"r²SCAN+rVV10": -3.16, "r²SCAN": -2.67, "PBEsol": -3.07, "LDA": -3.49, "HSE06": -2.48}, "C11_C22_C33_GPa": {"r²SCAN+rVV10": [362, 365, 372], "r²SCAN": [344, 365, 373], "PBEsol": [345, 350, 356], "LDA": [375, 368, 371], "HSE06": [339, 375, 382]}, "C23_C13_C12_GPa": {"r²SCAN+rVV10": [128, 120, 147], "r²SCAN": [127, 113, 137], "PBEsol": [125, 118, 142], "LDA": [134, 134, 160], "HSE06": [129, 109, 134]}, "C44_C55_C66_GPa": {"r²SCAN+rVV10": [81, 80, 110], "r²SCAN": [80, 75, 106], "PBEsol": [75, 74, 104], "LDA": [78, 81, 112], "HSE06": [82, 74, 107]}, "Hill_bulk_and_shear_moduli_GPa": {"r²SCAN+rVV10": [210, 99], "r²SCAN": [204, 97], "PBEsol": [202, 93], "LDA": [219, 98], "HSE06": [204, 99]}, "gap_eV": {"r²SCAN+rVV10": 3.56, "r²SCAN": 3.64, "PBEsol": 3.15, "LDA": 3.13, "HSE06": 4.74}, "lattice_constants_A": {"r²SCAN+rVV10": [5.25, 5.039, 5.101], "r²SCAN": [5.267, 5.05, 5.116], "PBEsol": [5.244, 5.033, 5.095], "LDA": [5.197, 4.995, 5.053], "HSE06": [5.258, 5.046, 5.11]}, "what_explains_them_in_r²SCAN+rVV10": {"volume_per_cation_site_A3": 33.74, "density_g_per_cm3": 8.094, "by_element": {"Cd": {"coordination": 5.5, "bond_A": 2.277, "bader_charge_e": 1.32, "mean_born_charge_e": 2.46, "shift_against_O_pm_per_MV_per_cm": 0.86, "shift_against_O_pm_per_percent_of_strain": -1.68}, "Hf": {"coordination": 6.6, "bond_A": 2.125, "bader_charge_e": 2.72, "mean_born_charge_e": 5.2, "shift_against_O_pm_per_MV_per_cm": 0.79, "shift_against_O_pm_per_percent_of_strain": -0.91}, "Zr": {"coordination": 6.5, "bond_A": 2.14, "bader_charge_e": 2.68, "mean_born_charge_e": 5.29, "shift_against_O_pm_per_MV_per_cm": 0.87, "shift_against_O_pm_per_percent_of_strain": -0.91}, "O": {"coordination": 3.4, "bond_A": 2.135, "bader_charge_e": -1.35, "mean_born_charge_e": -2.62}}, "largest_shear_stress_that_the_held_shape_leaves_GPa": 0.3, "anions'_mean_polar_shift_A": 0.273, "vacancies'_and_guest_anions'_sites": [{"what": "anion vacancy", "bonded_sites": ["Cd", "Hf", "Zr"], "nearest_dopant_A": 2.0, "nearest_vacancy_A": 6.9}, {"what": "anion vacancy", "bonded_sites": ["Cd", "Hf", "Zr"], "nearest_dopant_A": 2.0, "nearest_vacancy_A": 6.9}], "effective_polar_frequency_per_cm": 304, "ions'_part_of_the_permittivity_33": {"linear": 19.5, "between fields of ±1 MV/cm": 19.5}, "with_the_ions_clamped": {"e33_C_per_m2": 0.56, "C33_GPa": 417}, "ions'_part_of_e33_C_per_m2": {"linear": -1.73, "between strains of ±0.5%": -1.74}}}, "tetragonal (P4₂/nmc)": {"mean_static_permittivity": {"r²SCAN+rVV10": 29.7, "r²SCAN": 30.8, "PBEsol": 32.3, "LDA": 38.5, "HSE06": 33.2}, "static_permittivity's_principal_values": {"r²SCAN+rVV10": [24.4, 29.6, 35.1], "r²SCAN": [25.1, 31.2, 36.2], "PBEsol": [25.9, 32.0, 38.9], "LDA": [24.8, 30.7, 60.1], "HSE06": [24.7, 30.9, 43.9]}, "mean_optical_permittivity": {"r²SCAN+rVV10": 4.86, "r²SCAN": 4.84, "PBEsol": 5.3, "LDA": 5.3, "HSE06": 4.52}, "Hill_bulk_and_shear_moduli_GPa": {"r²SCAN+rVV10": [214, 86]}, "gap_eV": {"r²SCAN+rVV10": 4.1, "r²SCAN": 4.11, "PBEsol": 3.57, "LDA": 3.59, "HSE06": 5.19}, "lattice_constants_A": {"r²SCAN+rVV10": [5.15, 5.101, 5.1], "r²SCAN": [5.166, 5.113, 5.112], "PBEsol": [5.142, 5.095, 5.093], "LDA": [5.096, 5.052, 5.047], "HSE06": [5.16, 5.105, 5.102]}, "share_of_Hf_and_Zr_with_eight_bonds_of_those_that_vacancies_allow": {"r²SCAN+rVV10": 0.4, "r²SCAN": 0.4, "PBEsol": 0.4, "LDA": 0.53, "HSE06": 0.44}, "what_explains_them_in_r²SCAN+rVV10": {"volume_per_cation_site_A3": 33.49, "density_g_per_cm3": 8.154, "by_element": {"Cd": {"coordination": 6.4, "bond_A": 2.336, "bader_charge_e": 1.36, "mean_born_charge_e": 2.59, "shift_against_O_pm_per_MV_per_cm": 1.37}, "Hf": {"coordination": 6.6, "bond_A": 2.125, "bader_charge_e": 2.73, "mean_born_charge_e": 5.23, "shift_against_O_pm_per_MV_per_cm": 1.01}, "Zr": {"coordination": 6.8, "bond_A": 2.158, "bader_charge_e": 2.69, "mean_born_charge_e": 5.32, "shift_against_O_pm_per_MV_per_cm": 1.22}, "O": {"coordination": 3.5, "bond_A": 2.148, "bader_charge_e": -1.36, "mean_born_charge_e": -2.64}}, "largest_shear_stress_that_the_held_shape_leaves_GPa": 0.3, "anions'_mean_tetragonal_shift_along_a_b_c_A": [0.21, 0.03, 0.07], "vacancies'_and_guest_anions'_sites": [{"what": "anion vacancy", "bonded_sites": ["Cd", "Hf", "Zr", "Zr"], "nearest_dopant_A": 2.1, "nearest_vacancy_A": 3.3}, {"what": "anion vacancy", "bonded_sites": ["Cd", "Hf", "Hf", "Zr"], "nearest_dopant_A": 2.1, "nearest_vacancy_A": 3.3}], "effective_polar_frequency_per_cm": 257, "ions'_part_of_the_permittivity_33": {"linear": 27.6, "between fields of ±1 MV/cm": 28.3}}}, "monoclinic (P2₁/c)": {"mean_static_permittivity": {"r²SCAN+rVV10": 18.0, "r²SCAN": 18.5, "PBEsol": 19.0, "LDA": 18.0, "HSE06": 17.8}, "static_permittivity's_principal_values": {"r²SCAN+rVV10": [15.1, 19.0, 20.0], "r²SCAN": [15.6, 19.5, 20.4], "PBEsol": [16.0, 20.0, 21.1], "LDA": [15.1, 18.9, 20.0], "HSE06": [15.3, 18.7, 19.5]}, "mean_optical_permittivity": {"r²SCAN+rVV10": 4.67, "r²SCAN": 4.64, "PBEsol": 5.07, "LDA": 5.08, "HSE06": 4.32}, "Hill_bulk_and_shear_moduli_GPa": {"r²SCAN+rVV10": [181, 90]}, "gap_eV": {"r²SCAN+rVV10": 3.95, "r²SCAN": 4.04, "PBEsol": 3.52, "LDA": 3.46, "HSE06": 5.17}, "lattice_constants_A": {"r²SCAN+rVV10": [5.294, 5.12, 5.213], "r²SCAN": [5.323, 5.144, 5.214], "PBEsol": [5.301, 5.124, 5.201], "LDA": [5.246, 5.077, 5.167], "HSE06": [5.322, 5.148, 5.201]}, "what_explains_them_in_r²SCAN+rVV10": {"angles_deg": [90.0, 90.0, 99.3], "volume_per_cation_site_A3": 34.86, "density_g_per_cm3": 7.833, "by_element": {"Cd": {"coordination": 5.4, "bond_A": 2.251, "bader_charge_e": 1.32, "mean_born_charge_e": 2.44, "shift_against_O_pm_per_MV_per_cm": 0.55}, "Hf": {"coordination": 6.6, "bond_A": 2.123, "bader_charge_e": 2.72, "mean_born_charge_e": 5.14, "shift_against_O_pm_per_MV_per_cm": 0.53}, "Zr": {"coordination": 6.5, "bond_A": 2.134, "bader_charge_e": 2.68, "mean_born_charge_e": 5.21, "shift_against_O_pm_per_MV_per_cm": 0.55}, "O": {"coordination": 3.4, "bond_A": 2.133, "bader_charge_e": -1.35, "mean_born_charge_e": -2.58}}, "largest_shear_stress_that_the_held_shape_leaves_GPa": 0.2, "vacancies'_and_guest_anions'_sites": [{"what": "anion vacancy", "bonded_sites": ["Cd", "Hf", "Zr"], "nearest_dopant_A": 2.1, "nearest_vacancy_A": 7.5}, {"what": "anion vacancy", "bonded_sites": ["Cd", "Hf", "Zr"], "nearest_dopant_A": 2.1, "nearest_vacancy_A": 7.5}], "effective_polar_frequency_per_cm": 343, "ions'_part_of_the_permittivity_33": {"linear": 14.3, "between fields of ±1 MV/cm": 14.3}}}}, "changes": {"from": "Hf0.5Zr0.5O2, stress-free", "the polar phase's mean static permittivity": {"r²SCAN+rVV10": -0.4, "r²SCAN": -0.5, "PBEsol": -0.4, "LDA": -0.1, "HSE06": -0.4, "methods_agree_on_the_sign": "too close to tell"}, "the polar phase's e33, in C/m²": {"r²SCAN+rVV10": 0.35, "r²SCAN": 0.38, "PBEsol": 0.35, "LDA": 0.32, "HSE06": 0.4, "methods_agree_on_the_sign": "yes"}, "the polar phase's d33 with its plane clamped, in pm/V": {"r²SCAN+rVV10": 0.72, "r²SCAN": 0.81, "PBEsol": 0.75, "LDA": 0.67, "HSE06": 0.84, "methods_agree_on_the_sign": "yes"}, "the tetragonal phase's mean static permittivity": {"r²SCAN+rVV10": -30.5, "r²SCAN": -46.5, "PBEsol": -31.1, "LDA": -7.7, "HSE06": -29.7, "methods_agree_on_the_sign": "yes"}, "the monoclinic phase's mean static permittivity": {"r²SCAN+rVV10": -0.5, "r²SCAN": -0.3, "PBEsol": -0.4, "LDA": -0.5, "HSE06": -0.3, "methods_agree_on_the_sign": "yes"}}, "r²SCAN+rVV10_structure_of_the_polar_phase": {"cell_A": [[10.501, 0.0, 0.0], [0.0, 10.077, 0.0], [0.0, 0.0, 10.203]], "fractional_positions": {"Cd": "0.9850 0.9963 0.9904; 0.7646 0.4920 0.7459", "Hf": "0.9820 0.9889 0.5054; 0.0176 0.7583 0.2504; 0.9808 0.4916 0.5026; 0.0148 0.2580 0.7469; 0.7334 0.7586 0.4972; 0.7331 0.2581 0.5030; 0.4988 0.7636 0.7383; 0.5145 0.7594 0.2497; 0.4921 0.4921 0.0017; 0.4857 0.4879 0.5018; 0.5206 0.2588 0.7503; 0.2638 0.9886 0.2506; 0.2321 0.7572 0.0009; 0.2301 0.7578 0.4989; 0.2526 0.2637 0.9901", "Zr": "0.0129 0.7550 0.7523; 0.9845 0.4845 0.9969; 0.0091 0.2639 0.2658; 0.7657 0.9860 0.7464; 0.7706 0.9927 0.2546; 0.7416 0.7647 0.0170; 0.7665 0.4937 0.2519; 0.7373 0.2574 0.0019; 0.4845 0.9888 0.9965; 0.4826 0.9934 0.4983; 0.5175 0.2578 0.2508; 0.2567 0.9908 0.7535; 0.2673 0.4923 0.7473; 0.2668 0.4917 0.2465; 0.2349 0.2564 0.4981", "O": "0.8531 0.8390 0.8672; 0.8803 0.8472 0.6222; 0.8690 0.8546 0.3774; 0.8775 0.8448 0.1340; 0.9348 0.5864 0.8243; 0.8181 0.5903 0.5493; 0.9372 0.5870 0.3157; 0.8138 0.5842 0.0629; 0.8844 0.3292 0.8848; 0.8859 0.3456 0.6194; 0.8649 0.3549 0.3778; 0.8871 0.3577 0.1315; 0.9337 0.0797 0.7844; 0.8091 0.0809 0.5583; 0.9371 0.0889 0.3247; 0.8290 0.0997 0.0832; 0.6107 0.8623 0.8745; 0.6270 0.8904 0.6253; 0.6145 0.8929 0.3752; 0.6328 0.9007 0.1264; 0.5721 0.6546 0.5786; 0.6834 0.6644 0.3153; 0.5707 0.6591 0.0721; 0.6172 0.3887 0.8795; 0.6265 0.3874 0.6222; 0.6173 0.3953 0.3759; 0.6361 0.3927 0.1269; 0.6778 0.1468 0.8286; 0.5667 0.1557 0.5744; 0.6826 0.1603 0.3225; 0.5649 0.1560 0.0720; 0.3609 0.8556 0.8719; 0.3755 0.8576 0.6214; 0.3651 0.8528 0.3730; 0.3854 0.8549 0.1217; 0.4515 0.5917 0.8222; 0.3236 0.5948 0.5730; 0.4341 0.5895 0.3193; 0.3184 0.5858 0.0670; 0.3742 0.3589 0.8707; 0.3840 0.3534 0.6235; 0.3661 0.3573 0.3726; 0.3892 0.3560 0.1214; 0.4268 0.0926 0.8230; 0.3143 0.0904 0.5730; 0.4303 0.0906 0.3215; 0.3061 0.0893 0.0706; 0.1175 0.8837 0.8744; 0.1299 0.8928 0.6248; 0.1157 0.8933 0.3779; 0.1385 0.8860 0.1307; 0.1882 0.6570 0.8212; 0.0706 0.6551 0.5726; 0.1855 0.6576 0.3228; 0.0727 0.6474 0.0772; 0.1271 0.3954 0.8743; 0.1351 0.3923 0.6251; 0.1155 0.3974 0.3750; 0.1331 0.3558 0.1209; 0.1723 0.1537 0.8377; 0.0686 0.1591 0.5648; 0.1800 0.1577 0.3144"}}, "notes_on_the_results": {"doubts": ["In every method the tetragonal cell has distorted with the cell's own period, and only 40 to 53% of the Hf and Zr that could have eight bonds keep them. That can halve its permittivity."]}, "run_times": ["one phase's search with PET-MAD, and its r²SCAN+rVV10 relaxations in our DFT code, 6 runs (94 atoms): 558 to 5,086 s each on 8 vCPUs (AMD EPYC).", "r²SCAN+rVV10 relaxations and responses to fields and strains, for 3 phases, in our DFT code (94 atoms): 3,877 s on 16 vCPUs (AMD EPYC).", "the phases relaxed again in r²SCAN, in our DFT code, with steps from PET-MAD (94 atoms): 178 s on 8 vCPUs (AMD EPYC).", "r²SCAN relaxations and responses to fields and strains, for 3 phases, in our DFT code (94 atoms): 2,053 s on 16 vCPUs (AMD EPYC).", "the phases relaxed again in PBEsol, in our DFT code, with steps from PET-MAD (94 atoms): 111 s on 8 vCPUs (AMD EPYC).", "PBEsol relaxations and responses to fields and strains, for 3 phases, in our DFT code (94 atoms): 1,283 s on 16 vCPUs (AMD EPYC).", "the phases relaxed again in LDA, in our DFT code, with steps from PET-MAD (94 atoms): 238 s on 8 vCPUs (AMD EPYC).", "LDA relaxations and responses to fields and strains, for 3 phases, in our DFT code (94 atoms): 1,273 s on 16 vCPUs (AMD EPYC).", "HSE06 relaxations and responses to fields and strains, for 3 phases, in our DFT code (94 atoms): 438 s on one H200."]}